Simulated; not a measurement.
{"formula": "Bi3SbTe6", "space_group": "R-3m", "property": "Seebeck coefficient against doping and temperature", "of": {"carriers": "electrons"}, "method": {"name": "Boltzmann equation at a constant relaxation time, on r²SCAN's bands with spin–orbit coupling and without rVV10", "program": "The DFT code and BoltzTraP2 26.3.1", "known_error": "In our tests on six undoped semimetals at 300 K, it had the wrong sign in four, and missed the measured coefficients by 9 to 177 μV/K. In later tests with the DFT code on ScAs and WSi₂, whose bands overlap by over 1 eV, it had the right signs, and missed their small coefficients by up to 7 μV/K. In our tests on 18 doped crystals with gaps under 1 eV in r²SCAN, it missed 76 measured coefficients by 24 μV/K in the median, and nine in ten by under 100. Our checks add no k-points between the lines that a note describes, so a value can occasionally be off by several times what they show, above all where many bands cross near an edge, as in a supercell."}, "notes": ["Each mass is that of one parabolic band with as many electrons and the same conductivity or Seebeck coefficient. Those are of the electrons alone, and count the undoped crystal's own among them.", "The values without an axis are for grains of all orientations side by side.", "While one sign of carrier conducts, the coefficient depends on how the relaxation time changes with energy, and not on its length. The second set of values has scattering in proportion to the density of states, which in doped crystals missed measurements by more, nearly always falling short, and sometimes had the wrong sign.", "Doping only moves the Fermi level in the static crystal's bands, which is crude at 10²¹ per cm³. Phonon drag and polarons are left out, and whether the crystal can be so doped or so heated isn't calculated.", "The remaining notes are on the crystal's structure and ground state.", "The ground state's band edges weren't searched for again with spin–orbit coupling, so its gap with that may be too wide. The ground state's two gaps alone don't show whether spin–orbit coupling has inverted the bands.", "Without spin–orbit coupling, the gap in r²SCAN+rVV10 of a compound of Pb, Bi or Po can be far wider than the real one, as it is in PbTe and Bi₂Te₃.", "With spin–orbit coupling a gap in r²SCAN+rVV10 is usually too narrow, unless the bands are inverted, so it needn't be nearer the real one than the gap without."], "caution": "Some of these results are doubtful; see the notes after them.", "structure": {"cell": {"a": 8.737, "c": 31.327}, "sites": [["Bi", "18h", 0.1659, 0.8341, 0.7316], ["Sb", "6c", 0, 0, 0.3972], ["Te", "3a", 0, 0, 0], ["Te", "6c", 0, 0, 0.2126], ["Te", "9e", 0.5, 0, 0], ["Te", "18h", 0.162, 0.838, 0.5481]], "relaxed_in": "r²SCAN+rVV10", "starting_structure": "an ordered model of a disordered alloy, made by putting other elements into a structure from the Materials Project or the Crystallography Open Database and relaxing it with the learned potential PET-OMat"}, "values": {"net_doping_per_cm3": [1e+18, 1e+19, 1e+20, 1e+21], "seebeck_coefficient_microvolt_per_K": {"300 K": [-4, -193, -57, null], "600 K": [23, -33, -97, null], "900 K": [10, -8, -98, -79]}, "seebeck_coefficient_with_scattering_by_density_of_states_microvolt_per_K": {"300 K": [-84, -153, -46, null], "600 K": [-95, -115, -74, null], "900 K": [-94, -97, -80, 27]}, "seebeck_coefficient_by_axis_microvolt_per_K": {"a": {"300 K": [-31, -197, -56, null], "600 K": [0, -53, -96, null], "900 K": [-11, -27, -100, -70]}, "c": {"300 K": [218, -115, -79, null], "600 K": [203, 153, -113, null], "900 K": [160, 141, -70, -127]}}, "conductivity_over_relaxation_time_1e18_per_ohm_m_s": {"300 K": [0.54, 1.3, 11, null], "600 K": [3.4, 3.6, 11, null], "900 K": [7.5, 7.6, 11, 52]}, "conductivity_over_relaxation_time_by_axis_1e18_per_ohm_m_s": {"a": {"300 K": [0.73, 1.9, 16, null], "600 K": [4.6, 4.8, 15, null], "900 K": [9.9, 10, 15, 66]}, "c": {"300 K": [0.18, 0.22, 1.8, null], "600 K": [1.2, 1.0, 1.9, null], "900 K": [2.7, 2.6, 2.6, 25]}}, "undoped_seebeck_coefficient_microvolt_per_K": {"300 K": 76, "600 K": 30, "900 K": 12}, "undoped_seebeck_coefficient_with_scattering_by_density_of_states_microvolt_per_K": {"300 K": -35, "600 K": -93, "900 K": -93}, "undoped_seebeck_coefficient_by_axis_microvolt_per_K": {"a": {"300 K": 48, "600 K": 6, "900 K": -9}, "c": {"300 K": 267, "600 K": 207, "900 K": 161}}, "undoped_conductivity_over_relaxation_time_1e18_per_ohm_m_s": {"300 K": 0.55, "600 K": 3.4, "900 K": 7.5}, "undoped_conductivity_over_relaxation_time_by_axis_1e18_per_ohm_m_s": {"a": {"300 K": 0.72, "600 K": 4.6, "900 K": 9.9}, "c": {"300 K": 0.2, "600 K": 1.2, "900 K": 2.7}}, "undoped_carriers_of_each_sign_per_cm3": {"300 K": 1.8e+18, "600 K": 1.6e+19, "900 K": 4.3e+19}, "fermi_level_above_the_conduction_band_bottom_eV": {"300 K": [-0.03, 0.02, 0.15, null], "600 K": [-0.01, 0.0, 0.13, null], "900 K": [0.01, 0.02, 0.12, 0.49]}, "conductivity_mass_in_electron_masses": {"300 K": [0.22, 0.22, 0.25, null], "600 K": [0.25, 0.25, 0.27, null], "900 K": [0.28, 0.28, 0.31, 0.54]}, "seebeck_mass_in_electron_masses": {"300 K": [0.52, 0.53, 0.42, null], "600 K": [0.47, 0.47, 0.41, null], "900 K": [0.44, 0.44, 0.44, 0.91]}, "highest_power_factor_over_relaxation_time_1e10_W_per_m_K2_s": {"300 K": 6.9, "600 K": 19, "900 K": 33}, "doping_at_that_power_factor_per_cm3": {"300 K": 3e+19, "600 K": 9e+20, "900 K": 1e+21}, "seebeck_coefficient_at_that_power_factor_microvolt_per_K": {"300 K": -139, "600 K": -62, "900 K": -79}, "with_a_coefficient_of_at_least_100_microvolt_per_K": {"highest_power_factor_over_relaxation_time_1e10_W_per_m_K2_s": {"600 K": 10, "900 K": 15}, "doping_at_that_power_factor_per_cm3": {"600 K": 8e+19, "900 K": 2e+20}, "seebeck_coefficient_at_that_power_factor_microvolt_per_K": {"600 K": -108, "900 K": -100}}, "gap_of_these_bands_eV": 0.09}, "ground_state": {"method": "r²SCAN+rVV10", "program": "dft", "energy_above_hull_meV_per_atom": 0, "magnetic_order": "none"}, "notes_on_the_results": {"notes": ["The undoped crystal's own electrons and holes change the coefficient by 10 μV/K or more up to 10¹⁹ per cm³ at 300 K, up to 10¹⁹ at 600 K and up to 10²⁰ at 900 K, and the second set's often at heavier doping and lower temperature too. Those values, of which some even have their sign reversed, hang on the gap, and on giving electrons and holes the same relaxation time. r²SCAN usually makes a gap too narrow. HSE06 gives these bands a gap of 0.12 eV.", "The bands have a gap of 0.09 eV, against a gap of 0.58 eV without spin–orbit coupling. A narrow gap or an overlap can change much with the method, and these results with it.", "Within 0.3 eV of their bottom, the conduction bands have minima at a point near k = (0, 0, 0.75) (2 valleys). Here k is in the reciprocal axes of the conventional cell. Valleys with a barrier of under 15 meV between them count as one. Where two bands cross, the interpolation can make the crossing look like a valley.", "The sums count the calculated bands' states within 1.2 eV of the band edges, with BoltzTraP2's limit on the Fermi function's argument (fd._FD_XMAX) set to 60. For the second set, our script finds the mean squared velocity at each energy in bins of 0.005 meV, on up to eight randomly shifted k-meshes.", "BoltzTraP2 interpolated the bands from 833 k-points that symmetry leaves distinct, and misses further points near the edges by about 1 meV. The crystal's lattice planes lie up to 10.4 Å apart, so each k-point near a band edge was put on a line of 12 across the zone, at right angles to those planes. As a check, the sums were repeated with lines of half as many, and with a Fourier series that is smoother from one line to the next, and on a coarser mesh of the interpolated bands, each time with other random shifts. That changes the given tables of Seebeck coefficients and conductivities by 2% or less, with a coefficient's size taken as at least 86 μV/K and at most 500.", "The undoped values hang on the gap, and the coefficient above all on the assumption that electrons and holes have the same relaxation time. At 300, 600 and 900 K the two sets disagree even in its sign, so the bands alone don't settle it.", "A null Seebeck coefficient at one doping is where the Fermi level would lie over 0.5 eV beyond the gap, which wasn't calculated.", "The highest power factor is sought among the dopings of 10¹⁷ to 10²¹ per cm³ that give the coefficient the carriers' own sign, and leave the Fermi level within 0.5 eV of the gap. At 600 and 900 K it is still rising at one of those limits. At 600 and 900 K its coefficient is under 100 μV/K in size, so the carriers' own conduction of heat would leave a poor thermoelectric."]}, "run_times": {"this_property": ["r²SCAN single point (20 atoms, 16 k-points): 9 s on 4 vCPUs (AMD EPYC).", "r²SCAN single point (20 atoms, 108 k-points): 12 s on 16 vCPUs (AMD EPYC).", "r²SCAN single point with band energies, 2 runs (20 atoms, 36 k-points): 12 s (bands at 14 k-points) and 15 s (bands at 39 k-points) on 16 vCPUs (AMD EPYC).", "r²SCAN+SOC single point with band energies, 9 runs (20 atoms, 36 k-points): from 45 s (bands at 16 k-points) to 6.9 min (bands at 115 k-points) on 16 vCPUs, summing to 34 min.", "BoltzTraP2, band interpolation and Boltzmann transport, 4 runs (20 atoms, 15 bands): from 22 s to 62 s (both of those: 833 irreducible k-points) on 4 vCPUs (Intel Xeon), summing to 2.9 min.", "BoltzTraP2, band interpolation and search for valleys (20 atoms, 15 bands, 265 irreducible k-points): 4 s on 4 vCPUs (AMD EPYC).", "Together these used 9.5 vCPU-hours."]}}